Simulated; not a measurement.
{"formula": "Li3CoO3", "space_group": "P-1", "property": "magnetic ground state among collinear orders", "method": {"name": "r²SCAN+U (U = 2.3 eV on Co)", "program": "dft", "known_error": "On oxides and halides with a U in our tests, it told rightly whether a magnet has a net moment or is an antiferromagnet in 158 of 184, missed measured ordered moments by 0.3 μB on average, and gave an order to 10 of 11 that really have none. Its competing phases and elements may have used any of our builds. Put on one zero, their energies agreed within 0.13 meV per atom in nine of ten, but about one magnetic run in fifty ended in another state."}, "notes": ["The moments are spins alone, and a site's is that within a sphere whose radius is about 0.4 of its atom's shortest bond.", "A label such as O1 counts that element's sites, in the structure's order.", "In our tests on oxides, the gap in r²SCAN with a U missed measured ones by 0.5 eV on average, and was about as often too wide as too narrow."], "caution": "Some of these results are doubtful; see the notes after them.", "structure": {"cell": {"a": 5.151, "b": 5.267, "c": 5.635, "alpha": 62.54, "beta": 89.42, "gamma": 88.14}, "sites": [["Li", "2i", 0.0491, 0.2563, 0.5003], ["Li", "2i", 0.3776, 0.0048, 0.2939], ["Li", "2i", 0.3994, 0.5213, 0.6905], ["Co", "2i", 0.161, 0.7062, 0.0001], ["O", "2i", 0.2092, 0.3275, 0.0131], ["O", "2i", 0.252, 0.6299, 0.3378], ["O", "2i", 0.2643, 0.9195, 0.6613]], "relaxed_in": "r²SCAN+U (U = 2.3 eV on Co)", "starting_structure": "a calculated one from the Alexandria database"}, "values": {"magnetic_order": "antiferromagnetic", "kind_of_order_is_decided_in_this_method": true, "net_moment_μB_per_formula_unit": 0.0, "site_moments_μB": {"Co": [2.76, -2.76], "O1": [0.32, -0.32], "O2": [0.2, -0.2], "O3": [0.23, -0.23]}, "list_of_orders": [{"order": "the ground state's order (spins opposed in none of the Co–Co pairs at 2.78 Å, all at 3.47 Å, all at 4.07 Å, half at 5.27 Å, all at 5.29 Å, all at 5.63 Å and none at 5.66 Å)", "energy_meV_per_magnetic_atom": -8.7}, {"order": "spins opposed in none of the Co–Co pairs at 2.78 Å, none at 3.47 Å, none at 4.07 Å, all at 5.27 Å, none at 5.29 Å, all at 5.63 Å and all at 5.66 Å", "energy_meV_per_magnetic_atom": -7.6}, {"order": "spins opposed in none of the Co–Co pairs at 2.78 Å, none at 3.47 Å, all at 4.07 Å, all at 5.27 Å, none at 5.29 Å, all at 5.63 Å and all at 5.66 Å", "energy_meV_per_magnetic_atom": -7.3}, {"order": "spins opposed in none of the Co–Co pairs at 2.78 Å, all at 3.47 Å, none at 4.07 Å, half at 5.27 Å, all at 5.29 Å, all at 5.63 Å and none at 5.66 Å", "energy_meV_per_magnetic_atom": -6.3}, {"order": "parallel spins", "energy_meV_per_magnetic_atom": 0}, {"order": "spins opposed in all of the Co–Co pairs at 2.78 Å, none at 3.47 Å, none at 4.07 Å, half at 5.27 Å, all at 5.29 Å, all at 5.63 Å and none at 5.66 Å", "energy_meV_per_magnetic_atom": 18.2}]}, "ground_state": {"method": "r²SCAN+U", "program": "dft", "energy_above_hull_meV_per_atom": 79}, "notes_on_the_results": {"notes": ["By their coarse meshes of k-points, the list's energies can be several meV off.", "Another structure of this formula, one from the Materials Project in space group P4_2/mnm, lies 20 meV per atom below the crystal.", "Spins are parallel out to 2.78 Å, and opposed in all of the Co–Co pairs at 3.46 Å and in all at 4.05 Å. The spins form alternating (−1 1 1) layers, 3.4 Å apart.", "This is the lowest state found from 17 collinear starts. The list's distances and energies, per Co, are from rougher runs with fewer k-points, on the structure relaxed from parallel spins. With the two compared states relaxed and with the full k-points, this state lies 9.4 meV per Co below parallel spins. The list leaves out further states, from −5.9 up.", "The electrons with a U may settle in several states, and this is the lowest that a search found in this cell."]}}